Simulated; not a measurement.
{"formula": "Fe3TiSb2(PO4)6", "space_group": "P1", "property": "magnetic ground state among collinear orders", "method": {"name": "r²SCAN+U (U = 2.5 eV on Fe and 1.4 eV on Ti)", "program": "dft", "known_error": "On oxides and halides with a U in our tests, it told rightly whether a magnet has a net moment or is an antiferromagnet in 158 of 184, missed measured ordered moments by 0.3 μB on average, and gave an order to 10 of 11 that really have none. Its competing phases and elements may have used any of our builds. Put on one zero, their energies agreed within 0.13 meV per atom in nine of ten, but about one magnetic run in fifty ended in another state."}, "notes": ["The moments are spins alone, and a site's is that within a sphere whose radius is about 0.4 of its atom's shortest bond.", "A label such as Fe2 counts that element's sites, in the structure's order.", "The values with spin–orbit coupling rest on a further run, with no atom moved and the spins started along c. All the others leave it out.", "In our tests on oxides, the gap in r²SCAN with a U missed measured ones by 0.5 eV on average, and was about as often too wide as too narrow.", "With a U, an order of the d orbitals can distort a crystal far more than it really does."], "caution": "Some of these results are doubtful; see the notes after them.", "values": {"magnetic_order": "ferrimagnetic", "kind_of_order_is_decided_in_this_method": true, "net_moment_μB_per_formula_unit": 4.0, "magnetisation_T": 0.098, "site_moments_μB": {"Fe2": 3.89, "Fe1": 3.52, "Fe3": -3.97, "O16": -0.09, "O21": -0.09, "O12": -0.09, "O3": 0.11, "O24": 0.11, "O8": 0.11, "O23": -0.04, "O19": -0.04, "O14": -0.03}, "with_spin_orbit": {"sizes_of_spin_moments_μB": {"Fe": {"from": 3.52, "to": 3.97}}, "net_spin_moment_μB_per_formula_unit": 4.0}, "without_it_on_the_same_k_points": {"sizes_of_spin_moments_μB": {"Fe": {"from": 3.52, "to": 3.97}}, "net_spin_moment_μB_per_formula_unit": 4.0}, "list_of_orders": [{"order": "the ground state's order (spins opposed in none of the Fe1–Fe2 pairs at 4.35 Å, all of the Fe1–Fe3 pairs at 5.01 Å, all at 5.03 Å and none of the Fe1–Fe2 pairs at 5.82 Å)", "energy_meV_per_magnetic_atom": -9.8}, {"order": "spins opposed in all of the Fe1–Fe2 pairs at 4.35 Å, none of the Fe1–Fe3 pairs at 5.01 Å, none at 5.03 Å and all of the Fe1–Fe2 pairs at 5.82 Å", "energy_meV_per_magnetic_atom": -7.2}, {"order": "spins opposed in none of the Fe1–Fe2 pairs at 4.35 Å, all of the Fe1–Fe3 pairs at 5.01 Å, half at 5.03 Å and half of the Fe1–Fe2 pairs at 5.82 Å", "energy_meV_per_magnetic_atom": -6.6}, {"order": "parallel spins", "energy_meV_per_magnetic_atom": 0}]}, "structure": {"cell": {"a": 8.606, "b": 8.608, "c": 8.895, "alpha": 61.13, "beta": 61.55, "gamma": 60.01}, "sites": [["Fe", "1a", 0, 0, 0], ["Fe", "1a", 0.1929, 0.198, 0.4129], ["Fe", "1a", 0.7012, 0.7011, 0.8985], ["Ti", "1a", 0.4992, 0.5012, 0.4983], ["Sb", "1a", 0.3283, 0.3375, 0.9988], ["Sb", "1a", 0.8405, 0.8423, 0.4776], ["P", "1a", 0.104, 0.4032, 0.6872], ["P", "1a", 0.3211, 0.8962, 0.1817], ["P", "1a", 0.4036, 0.8091, 0.6832], ["P", "1a", 0.598, 0.32, 0.1882], ["P", "1a", 0.8081, 0.1045, 0.6872], ["P", "1a", 0.8918, 0.6, 0.1887], ["O", "1a", 0.0795, 0.2456, 0.8619], ["O", "1a", 0.091, 0.4326, 0.193], ["O", "1a", 0.1386, 0.3677, 0.5196], ["O", "1a", 0.141, 0.8995, 0.1885], ["O", "1a", 0.2486, 0.8189, 0.8577], ["O", "1a", 0.26, 0.4652, 0.6557], ["O", "1a", 0.2831, 0.095, 0.188], ["O", "1a", 0.3672, 0.9762, 0.5146], ["O", "1a", 0.3779, 0.7476, 0.3489], ["O", "1a", 0.4311, 0.2871, 0.1882], ["O", "1a", 0.4637, 0.6223, 0.6537], ["O", "1a", 0.4828, 0.8787, 0.0076], ["O", "1a", 0.5195, 0.3764, 0.3556], ["O", "1a", 0.5887, 0.8067, 0.6848], ["O", "1a", 0.6204, 0.2624, 0.6606], ["O", "1a", 0.6339, 0.4811, 0.0137], ["O", "1a", 0.7452, 0.5204, 0.3502], ["O", "1a", 0.7646, 0.1368, 0.2012], ["O", "1a", 0.8033, 0.9214, 0.6905], ["O", "1a", 0.8244, 0.0744, 0.8606], ["O", "1a", 0.8771, 0.6374, 0.0095], ["O", "1a", 0.8927, 0.766, 0.2052], ["O", "1a", 0.919, 0.5866, 0.6904], ["O", "1a", 0.9729, 0.1413, 0.5179]], "relaxed_in": "r²SCAN+U (U = 2.5 eV on Fe and 1.4 eV on Ti)", "starting_structure": "a calculated one from the Materials Project"}, "ground_state": {"method": "r²SCAN+U", "program": "dft", "energy_above_hull_meV_per_atom": 52}, "notes_on_the_results": {"notes": ["By their coarse meshes of k-points, the list's energies can be several meV off.", "The crystal's relaxation began in space group R3 with 36 atoms in the primitive cell, and didn't keep that symmetry.", "Spins are parallel out to 4.35 Å, and opposed in all of the Fe1–Fe3 pairs at 5.01 Å and in all at 5.03 Å.", "This is the lowest state found from 33 collinear starts. The list's distances and energies, per Fe, are from rougher runs with fewer k-points, on the structure relaxed from parallel spins. With the two compared states relaxed and with the full k-points, this state lies 9.9 meV per Fe below parallel spins. The list leaves out further states, from −6.6 up.", "The electrons with a U may settle in several states, and this is the lowest that a search found in this cell. The orbitals with a U have less symmetry than the starting structure, and the atoms were free to follow."]}}